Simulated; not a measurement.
{"formula": "MoTe2", "space_group": "P6_3/mmc", "property": "a dopant's or impurity's charge states, levels and formation energy", "of": {"defect": "Co on Mo's site"}, "series": ["Guests on Mo's site in MoTe2 (P6_3/mmc)", "Co on Mo's site in different crystals"], "results": {"r²SCAN+rVV10": {"method": {"name": "r²SCAN+rVV10 supercell at one k-point, searched from several starting structures in PBEsol, corrected for its size, and set against HSE06's band edges, with the energies of the states that are stable or nearly so from a larger supercell of 114 atoms at four k-points", "program": "VASP 6.6.1 for the supercells and the alignment of the band edges, and our DFT code for the host's permittivities, gap in HSE06 and competing phases, with our own scripts for the search, the relaxations and the size correction", "known_error": "As it's run here, against 45 measured levels of 3d metals on a site (19 in Si or Ge), this method was 0.21 eV off on average, or 17% of the gap (101% at worst), and mostly too high, where guessing mid-gap is 24% off. Any that it didn't find in the gap (8) count as at its edge. That missed our pass mark, since it often mistook the change from one guest to another. As it's run here, 30 levels of 3d metals were 0.19 eV from measured ones on average, or 22% of their mean depth, and mostly too high. Any that it didn't find in the gap (1) count as at its edge. The tests of the method as it's run here weren't blind: the calculation, and our rules for which values count, were refined after results on those cases had been seen, though nothing was fitted to them. With earlier builds and no larger supercell, a blind test passed our mark on 28 levels of Ti to Cu, nearly all in tetrahedral semiconductors, whose depths were 0.18 eV from measured ones on average (21% of the mean depth), though both in gaps of over 3.5 eV were 0.8 eV too high. Formation energies were checked only for 8 interstitial 3d metals in Si, and were 0.43 eV (16%) from measured ones on average, and mostly too low.", "formation_energies": "They are VASP's, all raised by 0.02 eV, which is our DFT code's difference from it on single points at a charge of 0, each with its own elements. That is because VASP's PAW files here are lighter."}, "values": {"host_band_gap_in_HSE06_eV": 1.19, "stable_charges": [1, 0, -1, -2], "further_charges_may_be_stable": true, "transition_levels": [{"charges": "+1/0", "above_valence_band_eV": 0.38, "below_conduction_band_eV": 0.81}, {"charges": "0/-1", "above_valence_band_eV": 0.77, "below_conduction_band_eV": 0.42}, {"charges": "-1/-2", "above_valence_band_eV": 1.07, "below_conduction_band_eV": 0.12}], "formation_energy_with_fermi_level_at_valence_band_top_eV": {"+2": 1.51, "+1": 1.47, "0": 1.85, "-1": 2.62, "-2": 3.69}, "formation_energy_with_fermi_level_in_mid_gap_eV": 1.85, "growth_for_these_energies": {"favours_the_defect": "most", "chemical_potentials_from_elements_at_0_K_eV": {"Co": 0.0, "Mo": -0.3}, "in_equilibrium_with": ["solid CoTe₂ from the Materials Project"]}, "capture_of_a_carrier": {"check_of_the_relaxation_energy": {"method": "r²SCAN+rVV10 in VASP, on its own structures, corrected for each cell's size", "in_the_first_supercell_at_one_k_point_eV": 0.03, "in_114_atoms_with_four_k_points_eV": 0.1}, "doubt": "In r²SCAN+rVV10 a larger supercell with four k-points makes the relaxation energy 233% higher. Neither cell's value is known to be right. This capture's own is the first cell's, so it and the distance, Huang–Rhys factor, barrier and emission that go with it can't be trusted. The zero-phonon line doesn't depend on it.", "charge_before": -1, "captures": "hole", "zero_phonon_line_eV": 0.77, "relaxation_energy_eV": 0.03, "mean_phonon_energy_meV": null, "huang_rhys_factor": null, "classical_barrier_to_nonradiative_capture_eV": null, "emission_peak_if_radiative_eV": null, "emission_width_at_300_K_eV": null}}, "bader_charges": {"method": "Bader's partition of r²SCAN+rVV10's density in our DFT code, on VASP's structures and spins, in units of e. They are usually much smaller than formal charges.", "by_the_cell's_charge": {"+1": {"guest": 0.12, "atom_that_it_replaces": 0.68, "nearest_neighbours": [{"element": "Te", "count": 6, "mean_charge": -0.2, "in_the_perfect_crystal": -0.34}]}, "0": {"guest": 0.13, "atom_that_it_replaces": 0.68, "nearest_neighbours": [{"element": "Te", "count": 6, "mean_charge": -0.23, "in_the_perfect_crystal": -0.34}]}, "−1": {"guest": 0.16, "atom_that_it_replaces": 0.68, "nearest_neighbours": [{"element": "Te", "count": 6, "mean_charge": -0.27, "in_the_perfect_crystal": -0.34}]}, "−2": {"guest": 0.16, "atom_that_it_replaces": 0.68, "nearest_neighbours": [{"element": "Te", "count": 6, "mean_charge": -0.31, "in_the_perfect_crystal": -0.34}]}}}, "second_code": {"method": "Our DFT code repeated the stable states in r²SCAN+rVV10 as single points on VASP's structures and spins, with its own PAW files and its own energies of the elements. It then searched each for a lower electronic state, with the spin free and the atoms held. The structures, the band edges, any change in a larger supercell and any hydrogen-like estimate are taken from the first calculation, so those aren't checked.", "levels_above_valence_band": {"(+1/0)": {"VASP_eV": 0.38, "dft_eV": 0.39, "difference_as_percent_of_the_gap": 0.1}, "(0/−1)": {"VASP_eV": 0.77, "dft_eV": 0.78, "difference_as_percent_of_the_gap": 0.5}, "(−1/−2)": {"VASP_eV": 1.07, "dft_eV": 1.07, "difference_as_percent_of_the_gap": 0.2}}, "formation_energy_from_the_elements_in_mid_gap": {"VASP_eV": 2.12, "dft_eV": 2.15, "difference_as_percent": 1.1}, "search_by_charge": {"+1": "It found no state more than 0.05 eV lower.", "0": "It found no state more than 0.05 eV lower.", "−1": "It found no state more than 0.05 eV lower.", "−2": "It found no state more than 0.05 eV lower."}}, "g0w0": {"method": "Our DFT code ran G₀W₀ from r²SCAN, without spin–orbit coupling, on the host's own cell, with a k-mesh of 5×5×2, and on the defect's closed shells, with the supercell's 54 sites and one k-point. A closed shell's quasiparticle gives the level with the atoms held, and our own code corrects that for the cell's size, taking its charge as a point. It also adds the change that treating the layers as dielectric slabs makes to r²SCAN+rVV10's level in that cell. VASP's energy of the relaxation that follows is added where an electron leaves, and subtracted where one arrives. A level that takes several electrons at once is the mean of its steps. These levels weren't converged in the cell's size or checked against measurements, and a d or f level can depend strongly on the functional from which G₀W₀ starts.", "host's_gap_eV": 1.09, "levels": {"(+1/0)": {"r²SCAN+rVV10's_level_as_percent_of_HSE06's_gap": 32, "G₀W₀'s_level_above_its_valence_band_eV": 0.24, "as_percent_of_its_gap": 22, "steps": [{"from_charge": 1, "to_charge": 0, "G₀W₀'s_level_with_the_atoms_held_eV": 0.46, "r²SCAN+rVV10's_relaxation_energy_eV": 0.05, "change_in_a_larger_supercell_eV": -0.17}]}}}}, "HSE06": {"method": {"name": "HSE06 supercell at one k-point, with the atoms relaxed from where r²SCAN+rVV10 left them after a search in PBEsol, and corrected for its size, with r²SCAN+rVV10's changes of energy in a larger supercell of 114 atoms at four k-points", "program": "Our DFT code, after the semilocal runs in VASP 6.6.1, with our own scripts for the search, the relaxations and the size correction", "known_error": "As it's run here, against 45 measured levels of 3d metals on a site (19 in Si or Ge), this method was 0.18 eV off on average, or 16% of the gap (101% at worst), where guessing mid-gap is 24% off. Any that it didn't find in the gap (7) count as at its edge. That missed our pass mark, since it often mistook the change from one guest to another. As it's run here, 30 levels of 3d metals were 0.18 eV from measured ones on average, or 21% of their mean depth. Any that it didn't find in the gap (5) count as at its edge. The tests of the method as it's run here weren't blind: the calculation, and our rules for which values count, were refined after results on those cases had been seen, though nothing was fitted to them."}, "values": {"host_band_gap_eV": 1.21, "stable_charges": null, "transition_levels": [{"charges": "+1/0", "above_valence_band_eV": null, "below_conduction_band_eV": null}, {"charges": "0/-1", "above_valence_band_eV": null, "below_conduction_band_eV": null}, {"charges": "-1/-2", "above_valence_band_eV": null, "below_conduction_band_eV": null}]}}, "DD-RSH-CAM": {"method": {"name": "DD-RSH-CAM supercell at one k-point, with the atoms relaxed from where r²SCAN+rVV10 left them after a search in PBEsol, and corrected for its size, with r²SCAN+rVV10's changes of energy in a larger supercell of 114 atoms at four k-points", "program": "Our DFT code, after the semilocal runs in VASP 6.6.1, with our own scripts for the search, the relaxations and the size correction", "known_error": "As it's run here, against 42 measured levels of 3d metals on a site (19 in Si or Ge), this method was 0.23 eV off on average, or 19% of the gap (89% at worst), where guessing mid-gap is 24% off. Any that it didn't find in the gap (7) count as at its edge. That missed our pass mark, since it often mistook the change from one guest to another. It gave no value for 3 more. As it's run here, 27 levels of 3d metals were 0.44 eV from measured ones on average, or 51% of their mean depth. We count that as a miss. Any that it didn't find in the gap (7) count as at its edge. It gave no value for 3 more, which may be the harder ones. The tests of the method as it's run here weren't blind: the calculation, and our rules for which values count, were refined after results on those cases had been seen, though nothing was fitted to them."}, "values": {"host_band_gap_eV": 1.14, "stable_charges": null, "transition_levels": [{"charges": "+1/0", "above_valence_band_eV": null, "below_conduction_band_eV": null}, {"charges": "0/-1", "above_valence_band_eV": null, "below_conduction_band_eV": null}, {"charges": "-1/-2", "above_valence_band_eV": null, "below_conduction_band_eV": null}]}}}, "agreement": "This defect has settled charges or levels only in r²SCAN+rVV10, so no other functional confirms them. At a charge of 0 their spins differ, with a net moment of 1 μB in r²SCAN+rVV10, 3 μB in HSE06 and 1 μB in DD-RSH-CAM. At a charge of −2 their spins differ, with a net moment of 1 μB in r²SCAN+rVV10, 1 μB in HSE06 and 3 μB in DD-RSH-CAM.", "formation_energy_from_the_elements_in_mid_gap": {"about": "The guest comes from its element at 0 K, and any atom that it replaces returns to its own, so no compound limits their chemical potentials. The Fermi level is in the middle of HSE06's gap, and each method has its own lowest charge there. The elements have r²SCAN's structures and magnetic orders in each method, but for weak moments and moves worth under 0.05 eV, and any change that r²SCAN found in a larger supercell is added in each. Unless it's noted otherwise, the r²SCAN and rev-vdW-DF2 values are VASP's, shifted by our DFT code's difference from it on single points in r²SCAN. The HSE06 value comes from the same code and supercells as its levels, with no dispersion forces. The rev-vdW-DF2 value comes from single points in VASP on r²SCAN's structures and spins, at each charge within 0.5 eV of the lowest in r²SCAN. HSE06's and rev-vdW-DF2's formation energies haven't been checked against measurements.", "r²SCAN+rVV10": {"program": "VASP, shifted towards our DFT code", "charge": 0, "energy_eV": 2.15}, "HSE06": {"no_value": "It isn't settled in this method."}, "rev-vdW-DF2": {"program": "VASP, shifted towards our DFT code", "charge": 0, "energy_eV": 1.86}, "agreement": {"on_the_sign": "they agree", "spread_eV": 0.29, "spread_as_percent_of_the_mean_size": 14}}, "explaining_quantities": {"about": "These are for the first supercell, and the charges that came out stable, except those whose energy is only an estimate. Each functional relaxes from the last one's structure, and stops once it's predicted to gain under 8 meV more (16 in r²SCAN, after its first step), so distances may be a few hundredths of an Å off its own minimum, or still the last one's. One k-point can split bonds that should be equal, by as much as 6% for a soft centre in a narrow gap, and so a splitting of that size doesn't show a real distortion. A guest's move off its site may be false too. Orbitals are Kohn–Sham ones at the supercell's one k-point, which misses the band edges, and count from that functional's own valence-band top with no correction for the cell's charge, so they aren't transition levels. The nearest atoms needn't all be bonded.", "host_band_edges_on_r²SCAN+rVV10's_structure_with_the_mean_potentials_aligned": {"r²SCAN+rVV10": {"valence_band_top_eV": 0.0, "conduction_band_bottom_eV": 0.86}, "HSE06": {"valence_band_top_eV": -0.25, "conduction_band_bottom_eV": 0.94}}, "host_static_permittivity_in_r²SCAN_principal_values": [8.9, 20.4, 20.4], "r²SCAN+rVV10": {"moments_and_shares": "within VASP's atomic spheres", "nearest_atoms_of_the_replaced_atom_Å": {"Te": [2.71, 2.71, 2.72, 2.72, 2.72, 2.72]}, "by_charge": {"+1": {"no_atom_moved_in_this_functional": true, "nearest_atoms_Å": {"Te": [2.57, 2.57, 2.57, 2.57, 2.61, 2.61]}, "guest_off_its_site_Å": 0.18, "largest_move_of_a_host_atom_Å": 0.25, "the_cell's_moment_μB": 0, "highest_filled_orbital": {"eV": -0.12, "percent_on_the_guest": 11}, "lowest_empty_orbital": {"eV": 0.29, "percent_on_the_guest": 12}}, "0": {"no_atom_moved_in_this_functional": true, "nearest_atoms_Å": {"Te": [2.56, 2.56, 2.56, 2.56, 2.61, 2.61]}, "guest_off_its_site_Å": 0.23, "largest_move_of_a_host_atom_Å": 0.29, "the_cell's_moment_μB": 1, "moment_on_the_guest_μB": 0.24, "highest_filled_orbital": {"eV": 0.31, "percent_on_the_guest": 13}, "lowest_empty_orbital": {"eV": 0.6, "percent_on_the_guest": 16}}, "-1": {"no_atom_moved_in_this_functional": true, "nearest_atoms_Å": {"Te": [2.57, 2.57, 2.57, 2.57, 2.58, 2.58]}, "guest_off_its_site_Å": 0.05, "largest_move_of_a_host_atom_Å": 0.2, "the_cell's_moment_μB": 2, "moment_on_the_guest_μB": 0.82, "highest_filled_orbital": {"eV": 0.61, "percent_on_the_guest": 13}, "lowest_empty_orbital": {"eV": 0.89, "percent_on_the_guest": 23}}, "-2": {"nearest_atoms_Å": {"Te": [2.56, 2.56, 2.58, 2.58, 2.59, 2.59]}, "guest_off_its_site_Å": 0.03, "largest_move_of_a_host_atom_Å": 0.24, "the_cell's_moment_μB": 1, "moment_on_the_guest_μB": 0.55, "highest_filled_orbital": {"eV": 0.79, "percent_on_the_guest": 18}, "lowest_empty_orbital": {"eV": 1.1, "percent_on_the_guest": 1}}}}, "HSE06": {"moments_and_shares": "Hirshfeld's and Voronoi's, in our DFT code", "nearest_atoms_of_the_replaced_atom_Å": {"Te": [2.7, 2.7, 2.71, 2.71, 2.71, 2.71]}, "by_charge": {"+1": {"is_settled": false, "nearest_atoms_Å": {"Te": [2.6, 2.6, 2.6, 2.6, 2.65, 2.65]}, "guest_off_its_site_Å": 0.16, "largest_move_of_a_host_atom_Å": 0.19, "the_cell's_moment_μB": 0, "moment_on_the_guest_μB": -1.54, "highest_filled_orbital": {"eV": -0.17, "percent_on_the_guest": 1}, "lowest_empty_orbital": {"eV": 0.63, "percent_on_the_guest": 3}}, "0": {"is_settled": false, "nearest_atoms_Å": {"Te": [2.6, 2.6, 2.65, 2.65, 2.65, 2.65]}, "guest_off_its_site_Å": 0.06, "largest_move_of_a_host_atom_Å": 0.22, "the_cell's_moment_μB": 3, "moment_on_the_guest_μB": 1.75, "highest_filled_orbital": {"eV": 0.01, "percent_on_the_guest": 2}, "lowest_empty_orbital": {"eV": 0.8, "percent_on_the_guest": 6}}, "-1": {"is_settled": false, "nearest_atoms_Å": {"Te": [2.61, 2.61, 2.62, 2.62, 2.62, 2.62]}, "guest_off_its_site_Å": 0.04, "largest_move_of_a_host_atom_Å": 0.21, "the_cell's_moment_μB": 2, "moment_on_the_guest_μB": 1.7, "highest_filled_orbital": {"eV": 0.43, "percent_on_the_guest": 3}, "lowest_empty_orbital": {"eV": 1.22, "percent_on_the_guest": 12}}, "-2": {"is_settled": false, "nearest_atoms_Å": {"Te": [2.59, 2.59, 2.61, 2.61, 2.62, 2.62]}, "guest_off_its_site_Å": 0.1, "largest_move_of_a_host_atom_Å": 0.24, "the_cell's_moment_μB": 1, "moment_on_the_guest_μB": 1.6, "highest_filled_orbital": {"eV": 0.72, "percent_on_the_guest": 4}, "lowest_empty_orbital": {"eV": 1.38, "percent_on_the_guest": 7}}}}, "DD-RSH-CAM": {"moments_and_shares": "Hirshfeld's and Voronoi's, in our DFT code", "nearest_atoms_of_the_replaced_atom_Å": {"Te": [2.7, 2.7, 2.71, 2.71, 2.71, 2.71]}, "by_charge": {"+1": {"is_settled": false, "nearest_atoms_Å": {"Te": [2.71, 2.71, 2.71, 2.71, 2.75, 2.75]}, "guest_off_its_site_Å": 0.13, "largest_move_of_a_host_atom_Å": 0.2, "the_cell's_moment_μB": 0, "moment_on_the_guest_μB": 2.43, "highest_filled_orbital": {"eV": -0.15, "percent_on_the_guest": 1}, "lowest_empty_orbital": {"eV": 0.4, "percent_on_the_guest": 6}}, "0": {"is_settled": false, "nearest_atoms_Å": {"Te": [2.71, 2.71, 2.72, 2.72, 2.73, 2.73]}, "guest_off_its_site_Å": 0.09, "largest_move_of_a_host_atom_Å": 0.19, "the_cell's_moment_μB": 1, "moment_on_the_guest_μB": 2.46, "highest_filled_orbital": {"eV": -0.05, "percent_on_the_guest": 3}, "lowest_empty_orbital": {"eV": 0.6, "percent_on_the_guest": 6}}, "-1": {"is_settled": false, "nearest_atoms_Å": {"Te": [2.69, 2.69, 2.69, 2.69, 2.71, 2.71]}, "guest_off_its_site_Å": 0.03, "largest_move_of_a_host_atom_Å": 0.23, "the_cell's_moment_μB": 2, "moment_on_the_guest_μB": 2.44, "highest_filled_orbital": {"eV": 0.37, "percent_on_the_guest": 2}, "lowest_empty_orbital": {"eV": 0.81, "percent_on_the_guest": 6}}, "-2": {"is_settled": false, "nearest_atoms_Å": {"Te": [2.71, 2.71, 2.74, 2.74, 2.74, 2.74]}, "guest_off_its_site_Å": 0.05, "largest_move_of_a_host_atom_Å": 0.22, "the_cell's_moment_μB": 3, "moment_on_the_guest_μB": 2.55, "highest_filled_orbital": {"eV": 0.58, "percent_on_the_guest": 5}, "lowest_empty_orbital": {"eV": 1.06, "percent_on_the_guest": 5}}}}}, "structure": {"host": {"relaxed_in": "r²SCAN+rVV10", "relaxed_by": "our DFT code", "cell": {"a": 3.542, "c": 14.181}, "sites": [["Mo", "2c", "1/3", "2/3", 0.25], ["Te", "4f", "1/3", "2/3", 0.6235]], "starting_structure": "a measured one from the Crystallography Open Database"}, "defect_in_r²SCAN+rVV10": {"supercell_vectors_Å": [[10.627, 0.0, 0.0], [5.313, 9.203, 0.0], [0.0, 0.0, 14.181]], "the_16_nearest_atoms_from_the_guest_by_charge_Å": {"+1": [["Te", 1.58, -1.15, -1.66], ["Te", -0.2, 1.94, -1.67], ["Te", 1.58, -1.15, 1.66], ["Te", -0.2, 1.94, 1.67], ["Te", -1.78, -1.04, -1.59], ["Te", -1.78, -1.04, 1.6], ["Mo", 1.63, 3.04, 0.0], ["Mo", 3.46, -0.11, 0.0], ["Mo", -2.06, 3.12, 0.0], ["Mo", 1.67, -3.36, 0.0], ["Mo", -3.79, -0.03, 0.01], ["Mo", -1.9, -3.29, 0.0], ["Te", 3.39, 1.95, 1.78], ["Te", 3.39, 1.96, -1.77], ["Te", -3.7, 1.97, -1.83], ["Te", -3.7, 1.97, 1.84]], "0": [["Te", -0.23, 1.92, 1.67], ["Te", 1.55, -1.17, -1.67], ["Te", -0.24, 1.91, -1.68], ["Te", 1.54, -1.17, 1.67], ["Te", -1.8, -1.05, 1.58], ["Te", -1.8, -1.05, -1.58], ["Mo", 1.57, 3.03, 0.0], ["Mo", 3.43, -0.16, 0.0], ["Mo", -2.08, 3.06, 0.0], ["Mo", 1.62, -3.36, 0.0], ["Mo", -3.83, -0.06, 0.0], ["Mo", -1.95, -3.31, 0.0], ["Te", 3.33, 1.91, -1.77], ["Te", 3.33, 1.91, 1.77], ["Te", -3.75, 1.95, 1.82], ["Te", -3.75, 1.95, -1.82]], "-1": [["Te", 1.69, -1.03, 1.64], ["Te", 1.69, -1.03, -1.64], ["Te", -0.04, 1.97, 1.65], ["Te", -0.04, 1.97, -1.65], ["Te", -1.75, -1.01, -1.61], ["Te", -1.75, -1.01, 1.61], ["Mo", 1.76, 3.16, 0.0], ["Mo", 3.64, -0.06, 0.0], ["Mo", -1.86, 3.17, 0.0], ["Mo", 1.79, -3.21, 0.0], ["Mo", -1.85, -3.24, 0.0], ["Mo", -3.73, -0.01, 0.0], ["Te", 3.5, 2.02, 1.77], ["Te", 3.51, 2.02, -1.77], ["Te", -3.57, 2.04, 1.79], ["Te", -3.57, 2.04, -1.79]], "-2": [["Te", -1.72, -1.03, 1.6], ["Te", -1.72, -1.03, -1.6], ["Te", 0.02, 1.97, 1.66], ["Te", 0.02, 1.97, -1.66], ["Te", 1.73, -1.01, 1.64], ["Te", 1.73, -1.01, -1.64], ["Mo", -1.81, 3.11, 0.0], ["Mo", 1.82, -3.18, 0.0], ["Mo", 1.74, 3.27, 0.0], ["Mo", -3.72, -0.02, 0.0], ["Mo", 3.73, -0.17, 0.0], ["Mo", -1.85, -3.27, 0.0], ["Te", 3.49, 1.99, 1.71], ["Te", 3.49, 1.99, -1.71], ["Te", -3.54, 2.03, 1.8], ["Te", -3.54, 2.04, -1.8]]}}}, "notes": {"on all the methods": ["Charges from +3 to −3 were calculated, in a supercell of 54 atoms whose images lie 10.6 Å apart. There, at one mean-value k-point, away from Γ, VASP relaxed 88 defect structures with PBEsol, and then, with r²SCAN+rVV10, the best at each charge that the defect held. A relaxation stops, often at its first step in the second functional, once it is predicted to gain under 4 meV more in the first or 8 meV in the second (16 after its first step), and that gain is counted. One that runs out of steps may have up to 50 meV left. The size correction (after Kumagai and Oba) uses a static permittivity of 9 to 20 by axis. That correction takes the crystal as uniform, and served for the search's comparisons of sites, structures and spins in PBEsol and r²SCAN+rVV10, and for relaxation energies. For the formation energies and levels it was then replaced, in each functional and supercell, by a like correction for a Gaussian charge in a stack of dielectric slabs, one for each layer, with 0.5 Å of vacuum between them and the same overall permittivities. That includes a dipole across the nearest gap between layers, whose size was matched to the far atoms' potentials. None of the tests against measurements used the slabs. Of the structures in PBEsol, 40 began from random distortions, at charges of +2, +1, 0, −1, −2 and −3. Where PBEsol left other forms near the best there, the lowest few were relaxed in r²SCAN+rVV10 too. Last, four in PBEsol began from the best structure of a nearby charge. That stage found no clearly lower state that is counted. Since the first supercell's size can decide between close structures, three more of them, at charges of +1, 0 and −2, were relaxed in r²SCAN+rVV10 in a larger one too. No clearly lower state came of that.", "Only the nearest neighbours are listed, so longer bonds may be left out.", "Every value leaves out spin–orbit coupling, which in r²SCAN+rVV10 hardly changes the host's gap.", "The host was relaxed with its symmetry kept. On a coarser k-mesh that both codes took, VASP's gap with the supercell's PAW files differs from our DFT code's in HSE06 by −0.004 eV (−0.3%), and in DD-RSH-CAM by +0.008 eV (+0.7%).", "DD-RSH-CAM's share of exact exchange comes from the electronic permittivity in r²SCAN, and wasn't made self-consistent. Fitted to the screening in the random-phase approximation on r²SCAN's bands, its inverse range is 1.32 Å⁻¹.", "The search can still miss a lower structure. In 91 settled defects of a random sample, twelve further random starting structures at each charge that they held lowered the least energy at some Fermi level by over 0.1 eV in 11, in r²SCAN's first supercell. The median of those falls was 0.4 eV (17% of the gap), and the largest 1.9 eV. Counting unstable charges too, 27 of 424 states fell by over 0.1 eV. This record's values include no such further random structures.", "To scale any error here, 0.1 eV is 8.4% of this crystal's gap in HSE06. The tests and other runs of ours that the methods' notes cite mostly used earlier builds of the programs."], "on r²SCAN+rVV10": ["Aligned by the mean electrostatic potential, HSE06's valence-band top lies 0.25 eV below r²SCAN+rVV10's, and its conduction-band bottom 0.08 eV above r²SCAN+rVV10's, whose gap is 0.86 eV with the supercell's settings. Unless it is said below, a deep level stays put while those edges move, so its depth changes by that edge's shift.", "With r²SCAN+rVV10, VASP also relaxed the states that are stable or nearly so in a larger supercell, of 114 atoms whose images lie 15.4 Å apart, and corrected them likewise. That changed their energies by +0.17 eV at +2, +0.30 eV at +1, +0.14 eV at 0, +0.07 eV at −1 and +0.01 eV at −2. In that cell they and the perfect crystal were last relaxed with four k-points in place of one, which by itself changed their energies by up to 0.03 eV, except that a state with a trapped or a widely spread carrier kept one, and takes that change from a state without it. The results include those changes, while the structures and the relaxation that follows a capture are the first cell's. Any other charge takes the change of the nearest one that was repeated. Counting from the valence-band top, the first cell alone gave (+1/0) at 0.55 eV; (0/−1) at 0.84 eV; (−1/−2) at 1.14 eV. A still larger cell might move (+1/0) and the formation energy by up to as much again, either way.", "At a charge of −1, with two unpaired electrons and 68% of the atoms' spin on one Co and two Mo, it has 6 Te at 2.57 Å, where Mo had 6 Te at 2.72 Å. At a charge of −2, with one unpaired electron and 87% of the atoms' spin on one Co and five Mo, it has 6 Te at 2.56 to 2.59 Å, where Mo had 6 Te at 2.72 Å. At a charge of 0, with one unpaired electron and 73% of the atoms' spin on three Mo and one Co, it has 6 Te at 2.56 to 2.61 Å, where Mo had 6 Te at 2.72 Å. At a charge of +1, it has 6 Te at 2.57 to 2.61 Å, where Mo had 6 Te at 2.72 Å.", "At a charge of −3 it or the atoms near it can rearrange, but the best such structure that was found isn't stable: it has 5 Te at 2.47 to 2.64 Å and 2 Mo at 2.97 to 3.00 Å, where Mo had 6 Te at 2.72 Å (of which 1 Te is now 3.80 Å away), and lies 0.8 Å off the site.", "At a charge of −1 the defect can capture a hole from the valence-band top, which frees 0.77 eV. The atoms then move, by 3.3 amu^½ Å in mass-weighted distance, and give 0.03 eV to phonons. They relax too little within the cell for the phonons' energy to be told from noise. Any error in HSE06's gap passes into these energies. This isn't the light of a transition within Co's own d or f shells, which wasn't calculated. In our tests of an earlier version of this method in GaN, emission peaks were 0.15 to 0.9 eV too low, or 4 to 26% of its gap. In r²SCAN+rVV10 a larger supercell with four k-points makes the relaxation energy 233% higher. Neither cell's value is known to be right. This capture's own is the first cell's, so it and the distance, Huang–Rhys factor, barrier and emission that go with it can't be trusted. The zero-phonon line doesn't depend on it.", "Each layer's mean position in its plane was held, since in a supercell one defect can make whole layers slide, as it couldn't in a large crystal. Where Co has a partly filled d or f shell, its levels are less sure, since r²SCAN misplaces such a shell. The spin isn't settled, since in the first supercell, with two unpaired electrons the charge of +1 lies only about 0.07 eV higher than with none; and with three unpaired electrons the charge of 0 lies only about 0.08 eV higher than with one; and with no unpaired electrons the charge of −1 lies only about 0.07 eV higher than with two; and with three unpaired electrons the charge of −2 lies only about 0.08 eV higher than with one. At a charge of −3 a state with two unpaired electrons lay lowest in PBEsol, but had some of its charge in a band. So the one that was kept, with no unpaired electrons, may be an excited state, and that charge more stable than it seems. That near the conduction-band bottom, and at so high a charge, (−1/−2) may not lie in the gap at all, given the error of the correction for the cell's size.", "No formation energy is given at a charge of −3, where the spin that lay lowest in PBEsol had some of its charge in a band, so that the one that was kept may be an excited state.", "At a charge of +2, where it isn't stable, the last carriers may be the band's own, which only so small a cell holds near the defect.", "The chemical potentials rest on energies at 0 K in r²SCAN+rVV10, by our DFT code, of the elements, the host and any competing phases, each relaxed within its symmetry and searched for lower magnetic states in small cells. Those phases were picked from lists of known and predicted crystals by earlier calculations and learned potentials' estimates, so one may have been missed. Unmeasured cells that seem to be only the host with a little of the guest weren't counted.", "The formation energy depends only on the difference between the two chemical potentials, and other pairs may give the same."], "on HSE06": ["Our DFT code then relaxed the perfect cell and 13 of the defect's structures in HSE06, on the same lattice but without dispersion forces. The perfect cell's atoms moved by up to 0.02 Å, which gained 0.14 eV, and the defect's structures were given the same moves beforehand. The valence-band top and the gap of 1.21 eV are HSE06's by our DFT code for the crystal's own cell, whose atoms were relaxed likewise, but on a k-mesh and with its symmetry kept. That widened the gap by 0.02 eV.", "At each structure's end our DFT code searched for a lower electronic state, with the net spin free. The atoms were held in that search, so it can miss a state that is lower only once they have moved. At a charge of +1 the state that counts is that search's, with opposed moments and no net spin, and lies 0.05 eV below the state with two unpaired electrons from which the search began, which is part of its gain on relaxing.", "With r²SCAN+rVV10, VASP also relaxed the states that are stable or nearly so in a larger supercell, of 114 atoms whose images lie 15.4 Å apart, and corrected them likewise. That changed their energies by +0.17 eV at +2, +0.30 eV at +1, +0.14 eV at 0, +0.07 eV at −1 and +0.01 eV at −2. In that cell they and the perfect crystal were last relaxed with four k-points in place of one, which by itself changed their energies by up to 0.03 eV, except that a state with a trapped or a widely spread carrier kept one, and takes that change from a state without it. HSE06 wasn't run in that cell, and its energies at those charges are given the same changes. A still larger cell might move a level by up to as much again, either way. Any other charge takes the change of the nearest one that was repeated.", "As the Fermi level rises through the gap, the defect's charge seems to go from +1 to 0, then −1, then −2. (+1/0) isn't settled, and came out 0.12 eV above the valence-band top and 1.08 eV below the conduction-band bottom. (0/−1) isn't settled, and came out 0.55 eV above the valence-band top and 0.66 eV below the conduction-band bottom. (−1/−2) isn't settled, and came out 0.90 eV above the valence-band top and 0.31 eV below the conduction-band bottom.", "Counting from the valence-band top, the study from r²SCAN+rVV10's energies, in HSE06's gap of 1.19 eV on r²SCAN's structure, has (+1/0) at 0.38 eV; (0/−1) at 0.77 eV; (−1/−2) at 1.07 eV.", "At a charge of −1, with two unpaired electrons and 61% of the atoms' spin on one Co and three Mo, it has 6 Te at 2.62 Å, where Mo had 6 Te at 2.71 Å. At a charge of 0, with three unpaired electrons and 38% of the atoms' spin on one Co and one Mo, it has 6 Te at 2.60 to 2.65 Å, where Mo had 6 Te at 2.71 Å. At a charge of −2, with one unpaired electron and 57% of the atoms' spin on one Co and three Mo, it has 6 Te at 2.59 to 2.62 Å, where Mo had 6 Te at 2.71 Å. At a charge of +1, it has 6 Te at 2.60 to 2.65 Å, where Mo had 6 Te at 2.71 Å.", "In HSE06 some of the charge is in a band at a charge of +2, so that state is left out.", "The defect's own relaxation in HSE06 gained 0.15 eV at +1, 0.22 eV at 0, 0.14 eV at −1, 0.11 eV at −2 and 0.22 eV at −3.", "The following capture's numbers are only for information, and aren't settled, since its level isn't. At a charge of 0 the defect can capture an electron from the conduction-band bottom, which frees 0.66 eV. The atoms then move, by 1.6 amu^½ Å in mass-weighted distance, and give 0.02 eV to phonons, so the emission peaks at 0.64 eV. They relax too little within the cell for the phonons' energy to be told from noise, but by a classical estimate the band is 0.07 eV wide at half its height at 300 K. The two states' parabolas cross 6.8 eV up, which is the classical barrier to capture without light. Any error in HSE06's gap passes into these energies.", "Each layer's mean position in its plane was held, since in a supercell one defect can make whole layers slide, as it couldn't in a large crystal. Where Co has a partly filled d or f shell, its levels are less sure, since its starting structures and spins come from semilocal functionals, and a hybrid too can misplace such a shell. "], "on DD-RSH-CAM": ["Our DFT code then relaxed the perfect cell and 13 of the defect's structures in DD-RSH-CAM, on the same lattice but without dispersion forces. The perfect cell's atoms moved by up to 0.02 Å, which gained 0.09 eV, and the defect's structures were given the same moves beforehand. The valence-band top and the gap of 1.14 eV are DD-RSH-CAM's by our DFT code for the crystal's own cell, whose atoms were relaxed likewise, but on a k-mesh and with its symmetry kept. That widened the gap by 0.01 eV. DD-RSH-CAM's share of exact exchange falls from 100% at short range to 6% at long range, which is the inverse of the crystal's electronic permittivity, and is half way between at 0.4 Å. Where a band edge is made of d levels whose shell isn't full, DD-RSH-CAM's gap can be far too wide: by 1 to 3 eV in the monoxides from MnO to NiO (Liu et al., 2020, J. Phys.: Condens. Matter 32, 015502). In our tests it is 0.7 eV too wide in TiO₂, whose shell is empty, and in LiCoO₂, whose cobalt has no moment, it is 6.5 eV where HSE06 gives 4.2.", "At each structure's end our DFT code searched for a lower electronic state, with the net spin free. The atoms were held in that search, so it can miss a state that is lower only once they have moved. At a charge of +1 the state that counts is that search's, with opposed moments and no net spin, and lies 2.22 eV below the state with no net spin from which the search began, which is part of its gain on relaxing. At a charge of −3 it found a state 0.12 eV lower, with a net moment of 4.0 μB, which isn't counted, since the host's atoms take moments in it.", "With r²SCAN+rVV10, VASP also relaxed the states that are stable or nearly so in a larger supercell, of 114 atoms whose images lie 15.4 Å apart, and corrected them likewise. That changed their energies by +0.17 eV at +2, +0.30 eV at +1, +0.14 eV at 0, +0.07 eV at −1 and +0.01 eV at −2. In that cell they and the perfect crystal were last relaxed with four k-points in place of one, which by itself changed their energies by up to 0.03 eV, except that a state with a trapped or a widely spread carrier kept one, and takes that change from a state without it. DD-RSH-CAM wasn't run in that cell, and its energies at those charges are given the same changes. A still larger cell might move a level by up to as much again, either way. Any other charge takes the change of the nearest one that was repeated.", "As the Fermi level rises through the gap, the defect's charge seems to go from +1 to 0, then −1, then −2. (+1/0) isn't settled, and came out 0.11 eV above the valence-band top and 1.03 eV below the conduction-band bottom. (0/−1) isn't settled, and came out 0.48 eV above the valence-band top and 0.66 eV below the conduction-band bottom. (−1/−2) isn't settled, and came out 0.69 eV above the valence-band top and 0.45 eV below the conduction-band bottom.", "Counting from the valence-band top, the study from r²SCAN+rVV10's energies, in HSE06's gap of 1.2 eV, has (+1/0) at 0.38 eV; (0/−1) at 0.77 eV; (−1/−2) at 1.07 eV. That puts (+1/0) 0.80 eV, (0/−1) 0.42 eV and (−1/−2) 0.12 eV below HSE06's conduction-band bottom.", "At a charge of −1, with two unpaired electrons, it has 6 Te at 2.70 Å, where Mo had 6 Te at 2.71 Å. At a charge of 0, with one unpaired electron and 33% of the atoms' spin on one Co, it has 6 Te at 2.71 to 2.73 Å, where Mo had 6 Te at 2.71 Å. At a charge of −2, with three unpaired electrons and 32% of the atoms' spin on one Co, it has 6 Te at 2.71 to 2.74 Å, where Mo had 6 Te at 2.71 Å. At a charge of +1, it has 6 Te at 2.71 to 2.75 Å, where Mo had 6 Te at 2.71 Å.", "In DD-RSH-CAM some of the charge is in a band at a charge of +2, so that state is left out.", "The defect's own relaxation in DD-RSH-CAM gained 2.28 eV at +1, 0.67 eV at 0, 0.57 eV at −1, 0.81 eV at −2 and 0.77 eV at −3.", "The following capture's numbers are only for information, and aren't settled, since its level isn't. At a charge of 0 the defect can capture an electron from the conduction-band bottom, which frees 0.66 eV. The atoms then move, by 1.9 amu^½ Å in mass-weighted distance, and give 0.01 eV to phonons, so the emission peaks at 0.65 eV. They relax too little within the cell for the phonons' energy to be told from noise, but by a classical estimate the band is 0.05 eV wide at half its height at 300 K. The two states' parabolas cross 10.4 eV up, which is the classical barrier to capture without light. Any error in DD-RSH-CAM's gap passes into these energies.", "Each layer's mean position in its plane was held, since in a supercell one defect can make whole layers slide, as it couldn't in a large crystal. Where Co has a partly filled d or f shell, its levels are less sure, since its starting structures and spins come from semilocal functionals, and a hybrid too can misplace such a shell. "]}, "run_times": ["HSE06 single point, with a search for lower states, in our DFT code (54 atoms): 1,534 s on 8 vCPUs (Intel Xeon).", "HSE06 relaxation, with a search for lower states, in our DFT code, 15 runs (54 atoms): 498 to 10,865 s each on 8 vCPUs (AMD EPYC, Intel Xeon).", "HSE06 band edges of the host in our DFT code, 2 runs (6 atoms): 13 to 50 s each on 16 vCPUs (Intel Xeon).", "HSE06 relaxation of the host's own cell in our DFT code (6 atoms): 12 s on 8 vCPUs (AMD EPYC).", "DD-RSH-CAM single point, with a search for lower states, in our DFT code, 2 runs (54 atoms): 1,806 to 3,217 s each on 8 vCPUs (AMD EPYC, Intel Xeon).", "DD-RSH-CAM relaxation, with a search for lower states, in our DFT code, 14 runs (54 atoms): 585 to 27,505 s each on 8 vCPUs (AMD EPYC, Intel Xeon).", "DD-RSH-CAM band edges of the host in our DFT code, 2 runs (6 atoms): 21 to 59 s each on 16 vCPUs (Intel Xeon).", "DD-RSH-CAM relaxation of the host's own cell in our DFT code (6 atoms): 12 s on 8 vCPUs (AMD EPYC).", "HSE06 single point, with a search for lower states, in our DFT code (54 atoms): 29 s on one H100.", "HSE06 single point of a reference in our DFT code, 2 runs (1 to 2 atoms): 22 to 239 s each on 8 vCPUs (AMD EPYC).", "r²SCAN+rVV10 single point, with a search for lower states, in our DFT code, 5 runs (54 atoms): 151 to 1,761 s each on 8 vCPUs (AMD EPYC, Intel Xeon).", "r²SCAN+rVV10 single point of a reference in our DFT code, 2 runs (1 to 2 atoms): 8 to 22 s each on 8 vCPUs (AMD EPYC).", "G₀W₀ of the host in our DFT code (6 atoms): 17 s on 16 vCPUs (AMD EPYC).", "G₀W₀ of a doped supercell in our DFT code (54 atoms): 105 s on 16 vCPUs (Intel Xeon)."]}